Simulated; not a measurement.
{"formula": "VCo6Ga", "space_group": "P4/mmm", "property": "Bader charges", "method": {"name": "r²SCAN, with Bader's analysis of the density", "program": "our DFT code", "known_error": "In our tests on over 100 crystals, our DFT code's and VASP's mean charges of an element differed by 0.01 e in the median, and by about 0.3 e at most, in perchlorates, where our DFT code's match a calculation with all the electrons."}, "notes": ["Sites are numbered by element in the order of the structure's list, and are given only where an element's atoms differ by 0.05 e or more.", "A Bader charge is not an oxidation state: in a salt it's usually smaller, and in an alloy it also counts how the atoms share the space.", "Our own script averages the atoms' charges, and gives any maximum of the density on a bond between two like atoms of a non-metal or metalloid to those atoms.", "Electrons between the atoms, as in an electride, count as an atom's unless the density has a maximum there.", "The remaining notes are on the crystal's structure and ground state.", "r²SCAN puts the magnetic metals Cr, Fe and Co too low in energy beside many of their compounds, so one that has been made can seem unstable, most of all where that element is among its competing phases.", "r²SCAN can give a metal moments that are too large, or that the real one lacks, and can choose the wrong order."], "structure": {"cell": {"a": 3.568, "c": 7.095}, "sites": [["V", "1a", 0, 0, 0], ["Co", "1c", 0.5, 0.5, 0], ["Co", "1d", 0.5, 0.5, 0.5], ["Co", "4i", 0, 0.5, 0.2457], ["Ga", "1b", 0, 0, 0.5]], "relaxed_in": "r²SCAN", "starting_structure": "a guess, made by putting other elements into another crystal's structure, and relaxing or resizing it with learned potentials"}, "values": {"mean_charges_e": {"V": 1.06, "Co": -0.21, "Ga": 0.23}, "charges_of_unlike_sites_e": {"Co1": -0.32, "Co2": -0.07, "Co3": -0.22}, "mean_basin_volumes_Å3": {"V": 9.2, "Co": 11.6, "Ga": 11.7}}, "ground_state": {"method": "r²SCAN", "program": "our DFT code", "energy_above_hull_meV_per_atom": 130, "magnetic_order": "ferrimagnetic"}, "run_times": {"this_property": ["Our DFT code, r²SCAN single point with Bader charges (8 atoms, 968 k-points, spin-polarised): 2.0 min on 4 vCPUs (AMD EPYC)."]}}